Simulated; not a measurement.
{"formula": "GaAs", "space_group": "F-43m", "property": "the elastic constants, and the bulk, shear and Young's moduli, in a hybrid", "method": {"name": "small strains in a hybrid, starting from the crystal as relaxed in HSEsol", "program": "dft", "run_in": "HSEsol", "as_run": ["The DFT code strained the relaxed crystal in HSEsol. Its stresses are corrected for a coarse k-mesh by runs of r²SCAN."], "in_general": "The crystal is strained slightly along each independent direction, in the hybrid that relaxed it and its own magnetic order. Each cell's atoms are relaxed on a coarse k-mesh, and r²SCAN's change of stress on a fine one corrects for that, except in a magnetic or correlated insulator, or where a strain nearly closes r²SCAN's gap. The moduli are Hill's means at 0 K. The DFT code relaxes the crystal and each strained cell's atoms, and gives the stresses. Our own scripts combine them and fit the constants."}, "notes": ["The DFT code strained the relaxed crystal in HSEsol. Its stresses are corrected for a coarse k-mesh by runs of r²SCAN."], "structure": {"cell": {"a": 5.629}, "sites": [["Ga", "4a", 0, 0, 0], ["As", "4c", 0.25, 0.25, 0.25]], "relaxed_in": "HSEsol", "starting_structure": "a measured one from the Crystallography Open Database"}, "values": {"bulk_modulus_in_GPa": 78, "shear_modulus_in_GPa": 50, "Young's_modulus_in_GPa": 123}, "notes_on_the_results": {"notes": ["Elastic constants in GPa (atoms relaxed under strains of about 1%): C₁₁ = 124, C₁₂ = 54.7, C₄₄ = 63.0.", "A polycrystal, by Hill's mean: bulk modulus 77.8 GPa, shear modulus 49.5 GPa, Young's modulus 123 GPa, Poisson's ratio 0.24.", "Held at the hybrid's lattice and not its own, and with its atoms relaxed, r²SCAN gives a bulk modulus of 79.3 GPa and a shear modulus of 48.8 GPa."]}, "run_times": {"this_calculation": ["r²SCAN relaxation in a fixed cell for the elastic constants, 3 runs (2 atoms, 432 k-points): from 4 s (1 step) to 15 s (3 steps) on 4 vCPUs (AMD EPYC), summing to 34 s.", "HSEsol relaxation in a fixed cell for the elastic constants, 2 runs (2 atoms, 5×5×5 k-mesh, 2 steps): 9 to 11 s each on 16 vCPUs (AMD EPYC).", "r²SCAN single point for the elastic constants, 4 runs (2 atoms): from 2 s (5×5×5 k-mesh) to 6 s (432 k-points) on 4 vCPUs (AMD EPYC), summing to 15 s.", "Together these used 8.6 vCPU-minutes."]}}